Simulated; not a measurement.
{"formula": "Cs2TlP", "space_group": "Imm2", "property": "spin–orbit splittings at the band edges", "method": {"name": "r²SCAN with spin–orbit coupling", "program": "dft", "known_error": "In our tests on 11 semiconductors with no atom heavier than tellurium, r²SCAN's split-off energies were typically 5% under the measured ones (in Carrier and Wei, arXiv:cond-mat/0403409), while its gaps are usually too narrow, and its spin splittings have had only one test against measurement (Sakano et al., arXiv:1205.3005)."}, "notes": ["The bands, and so the gap, were made self-consistent with spin–orbit coupling, with no atom moved.", "Coordinates of k are in the reciprocal axes of the conventional cell.", "The remaining notes are on the crystal's structure and ground state.", "Without spin–orbit coupling, a narrow gap in r²SCAN+rVV10 of a compound of Sb, Te, Hg or Tl can be too wide as well as too narrow."], "structure": {"cell": {"a": 4.261, "b": 10.61, "c": 7.428}, "sites": [["Cs", "4d", 0, 0.1834, 0], ["Tl", "2a", 0, 0, 0.4996], ["P", "2b", 0, 0.5, 0.7716]], "relaxed_in": "r²SCAN+rVV10", "starting_structure": "a calculated one from the Alexandria database"}, "values": {"r²SCAN_gap_without_the_coupling_eV": 0.57, "r²SCAN_gap_with_the_coupling_eV": 0.57, "valence_top_at": "near k = (0, 0.42, 0.53)", "conduction_bottom_at": "near k = (0.48, 0.54, 0.02)", "valence_spin_splitting_meV": 19, "valence_spin_splitting_coefficient_α_eV_Å": 0.35, "conduction_spin_splitting_meV": 25, "conduction_spin_splitting_coefficient_α_eV_Å": 0.35}, "ground_state": {"method": "r²SCAN+rVV10", "program": "dft", "energy_above_hull_meV_per_atom": 60, "magnetic_order": "none"}, "notes_on_the_results": {"notes": ["Without the coupling, neither edge is a threefold level that lies clear of the other bands, so no split-off energy is given.", "Spins at the valence edge: the band's two branches lie 19 meV apart. The edge lies 0.055 Å⁻¹ from the zone-boundary point k = (0, 0.5, 0.5), where time reversal makes them meet, and 4.9 meV higher than the band there. Near that point they part by 2αk, with a linear coefficient α of 0.35 eV Å roughly along [0 0 1], 0.20 along [1 0 0], and next to nothing at right angles to both. The edge's offset is partly in a direction with less splitting, and parts the levels only as 0.030 Å⁻¹ would at the largest α. The spins mix Rashba's pattern with Dresselhaus's. Their component along any one axis makes up at most 73% of their squared length, with each direction of k weighted by its splitting squared. Rashba's pattern makes up 61% of the spins' squared length, with the same weights.", "Spins at the conduction edge: the band's two branches lie 25 meV apart. The edge lies 0.043 Å⁻¹ from the zone-boundary point k = (0.5, 0.5, 0), where time reversal makes them meet, and 4.9 meV lower than the band there. Near that point they part by 2αk, with a linear coefficient α of 0.35 eV Å roughly along [1 0 0], 0.29 along [0 0 1], and next to nothing at right angles to both. The spins turn the opposite way to k as k goes round the point, in Dresselhaus's pattern. Their component along any one axis makes up at most 61% of their squared length, with each direction of k weighted by its splitting squared. Rashba's pattern makes up 3% of the spins' squared length, with the same weights."]}, "run_times": {"this_property": ["r²SCAN single point, 2 runs (4 atoms): 7 s (288 k-points) and 9 s (72 k-points) on 4 vCPUs.", "r²SCAN single point with band energies, 3 runs (4 atoms, 135 k-points): from 10 s (bands at 26 k-points) to 15 s (bands at 49 k-points) on 4 vCPUs, summing to 37 s.", "r²SCAN+SOC single point with band energies (4 atoms, 128 k-points, with a search for the band edges over many further k-points): 14 s on 16 vCPUs (Intel Xeon).", "Together these used 7.3 vCPU-minutes."]}}